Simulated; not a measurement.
{"formula": "VPO4·H2O", "space_group": "C2/c", "property": "orbital make-up of the electronic states", "method": {"name": "r²SCAN+U (U = 1 eV on V), with Löwdin's projections of the states", "program": "our DFT code", "known_error": "In our tests on eleven compounds of Cr to Ni, VASP's U, which acts on other orbitals than our DFT code's, gave the d states 1 to 9 points more of the valence edge, in one made the lowest empty state another band's, and moved the d states' centre up by up to 0.4 eV and the anion's p down by up to 0.6 in the five where those were compared, while another choice of orbitals often changes a share by 10 to 60% of itself."}, "notes": ["Our DFT code projects the states on free atoms' orbitals, made orthogonal by Löwdin's method, and our own script averages over energy, so counts and shares are approximate.", "A shell's centre is the mean energy of the middle 80% of its filled states, over all its element's atoms, and its marks are the means around their 10% and 90% points. Its count includes its share of the bonds, so a formally empty shell has one too.", "What a shell has below the lowest energy that is counted, as in the 2s bands of N, O and F, is left out, so its count can be short.", "Energies are from the valence-band top, and states are counted down to −12 eV. A shell may have gaps between its marks, so its centre is a mean and needn't be a level. Weight in a distant band can pull a mark far out, and the centre too.", "The U lowers the filled states of the shell that it acts on and raises the empty ones, so these figures depend on its size.", "The shares of the highest filled and the lowest empty state are means over any states that are degenerate with them. Those within 0.3 eV can differ, since a flatter band nearby can outweigh that state.", "The rest of the states lies in shells that aren't named, such as most elements' outer s, or in no orbital, as between the atoms. Most metals' empty p shells aren't projected on, so their neighbours' counts and shares take in part of that weight.", "The remaining notes are on the crystal's structure and ground state.", "In our tests on oxides, the gap in r²SCAN with a U missed measured ones by 0.5 eV on average, and was about as often too wide as too narrow.", "r²SCAN+U can choose the wrong magnetic order, or give one to a crystal that really has none."], "caution": "The crystal's structure or ground state is in some doubt; see the notes after the results.", "structure": {"cell": {"a": 6.667, "b": 7.869, "c": 7.363, "beta": 114.89}, "sites": [["V", "4c", 0.25, 0.25, 0], ["H", "8f", 0.0898, 0.0429, 0.7012], ["P", "4e", 0, 0.42, 0.25], ["O", "4e", 0, 0.8825, 0.25], ["O", "8f", 0.027, 0.3088, 0.0916], ["O", "8f", 0.2083, 0.4676, 0.8495]], "relaxed_in": "r²SCAN+U (U = 1 eV on V)", "starting_structure": "a guess, made by putting other elements into another crystal's structure, and relaxing or resizing it with learned potentials"}, "values": {"filled_shells": {"V 3d": {"electrons_per_atom": 3.1, "centre_eV": -2.08, "lower_mark_eV": -6.7, "upper_mark_eV": -0.1}, "H 1s": {"electrons_per_atom": 0.4, "centre_eV": -8.94, "lower_mark_eV": -9.9, "upper_mark_eV": -5.8}, "P 3p": {"electrons_per_atom": 1.0, "centre_eV": -6.37, "lower_mark_eV": -7.3, "upper_mark_eV": -3.7}, "O 2p": {"electrons_per_atom": 5.0, "centre_eV": -4.55, "lower_mark_eV": -8.3, "upper_mark_eV": -2.0}}, "shares_within_0.3_eV_of_the_valence_band_top_percent": {"V 3d": 76, "O 2p": 21, "P 3p": 1, "the rest": 2}, "shares_within_0.3_eV_of_the_conduction_band_bottom_percent": {"V 3d": 85, "O 2p": 11, "P 3p": 2, "the rest": 2}, "shares_of_the_highest_filled_state_percent": {"V 3d": 73, "O 2p": 23, "H 1s": 1, "the rest": 2}, "shares_of_the_lowest_empty_state_percent": {"V 3d": 88, "O 2p": 7, "P 3p": 2, "H 1s": 1, "the rest": 2}, "other_spins_edge_below_the_valence_band_top_eV": 1.47, "other_spins_edge_above_the_conduction_band_bottom_eV": 1.3, "top_and_bottom_have_opposite_spins": false}, "ground_state": {"method": "r²SCAN+U", "program": "our DFT code", "energy_above_hull_meV_per_atom": 0, "magnetic_order": "ferromagnetic"}, "notes_on_the_results": {"notes": ["The remaining notes are on the crystal's structure and ground state.", "The electrons with a U may settle in several states, and this is the lowest that a search found in this cell."]}, "run_times": {"this_property": ["Our DFT code, r²SCAN+U single point with density of states (18 atoms, 144 k-points, 1,296-point k-mesh for the density of states, spin-polarised): 77 s on 16 vCPUs (Intel Xeon)."]}}